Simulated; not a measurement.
{"formula": "BaCuAs2", "space_group": "Cmcm", "property": "relaxed structure and formation energy", "method": {"name": "r²SCAN", "program": "dft", "known_error": "On compounds other than oxides and halides in our tests, it missed measured formation enthalpies by 0.06 eV per atom and volumes by 1.6% on average. Its competing phases and elements may have used one too. Put on one zero, their energies agreed within 0.13 meV per atom in nine of ten, but about one magnetic run in fifty ended in another state."}, "notes": ["A learned potential took the relaxation's first steps, and DFT finished it. No distortion of lower symmetry was looked for, except any that an order of spins or orbitals brings, so the crystal may be unstable against one.", "The hull is built from a list of measured and predicted phases of these elements, in the same method. Most of those were relaxed by a learned potential and then loosely by DFT, which in a few left the potential's cell as it was.", "In our tests the cohesive energies of 22 transition metals missed by 0.4 eV per atom on average, and a compound carries its elements' errors in proportion.", "The states at the Fermi level are averaged over about 0.1 eV.", "A label such as As1 counts that element's sites, in the structure's order.", "The formation energy is relative to bcc Ba, fcc Cu and black As (not its usual form).", "Our list of phases has no other structure of this formula, so none was compared."], "values": {"formation_energy_eV_per_atom": -0.743, "energy_above_hull_meV_per_atom": 20, "cohesive_energy_eV_per_atom": 3.66, "band_gap_eV": 0.0, "states_at_fermi_level_per_eV_per_atom": 0.28, "unenhanced_sommerfeld_coefficient_mJ_per_K2_per_mol_of_atoms": 0.66, "density_g_per_cm3": 6.37, "volume_Å3_per_atom": 22.85, "magnetic_order": "none", "dimensions_of_bonding": 3, "is_polar": false, "nearest_neighbours_Å": {"Cu–As": 2.51, "Ba–As": 3.36}, "neighbours": {"Ba": "10 As at 3.36 to 3.47 Å", "Cu": "5 As (2 at 2.51, 1 at 2.56 and 2 at 2.59 Å) [distorted CuAs₅ square pyramid]", "As1": "1 Cu at 2.56 Å, 2 As at 2.60 Å and 6 Ba (2 at 3.38 and 4 at 3.47 Å)", "As2": "4 Cu (2 at 2.51 and 2 at 2.59 Å) and 4 Ba (2 at 3.36 and 2 at 3.42 Å)"}, "shortest_distances_of_other_pairs_Å": {"Ba–Cu": 3.55, "Cu–Cu": 3.91}, "lowest_mixture_of_other_formulas": [{"formula": "Ba2Cu3As4", "space_group": "Ibam", "share_of_atoms": 0.75, "formation_energy_eV_per_atom": -0.692, "structure_is_by_analogy": true}, {"formula": "BaAs2", "space_group": "Pc", "share_of_atoms": 0.25, "formation_energy_eV_per_atom": -0.978, "structure_is_from": "the Materials Project"}], "energy_above_that_mixture_meV_per_atom": 20}, "structure": {"cell": {"a": 4.713, "b": 17.069, "c": 4.543}, "sites": [["Ba", "4c", 0, 0.1051, 0.25], ["Cu", "4c", 0, 0.3128, 0.25], ["As", "4c", 0, 0.463, 0.25], ["As", "4c", 0, 0.7501, 0.25]], "relaxed_in": "r²SCAN", "before_relaxation": {"source": "a calculated one from the Alexandria database", "space_group": "Cmcm", "cell": {"a": 4.718, "b": 17.291, "c": 4.586}, "sites": [["Ba", "4c", 0, 0.105, 0.25], ["Cu", "4c", 0, 0.3143, 0.25], ["As", "4c", 0, 0.4636, 0.25], ["As", "4c", 0, 0.7504, 0.25]]}}, "notes_on_the_results": {"notes": ["The relaxed crystal is itself among the listed phases, one from Alexandria.", "No moments survive from a start with parallel spins."]}, "run_times": {"relaxation_and_ground_state": ["The learned potential PET-MAD, first guess at the structure, which DFT may not use (8 atoms): 13 s on 4 vCPUs (Intel Xeon).", "r²SCAN single point, 4 runs (8 atoms): from 7 s (160 k-points, light settings) to 45 s (160 k-points, spin-polarised, light settings) on 4 vCPUs, summing to 95 s.", "r²SCAN relaxation, 2 runs (8 atoms): 15 s (224 k-points, 5 steps) and 42 s (512 k-points, 6 steps) on 4 vCPUs.", "r²SCAN single point with band energies (8 atoms, 280 k-points, bands at 220 k-points): 27 s on 4 vCPUs (Intel Xeon 6975P-C).", "Together these used 13 vCPU-minutes."]}}